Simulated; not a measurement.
{"formula": "MgNb2Ru3", "space_group": "P4/mmm", "property": "orbital make-up of the electronic states", "method": {"name": "r²SCAN, with Löwdin's projections of the states", "program": "our DFT code", "known_error": "In our tests on 61 crystals, our DFT code and VASP agreed within 0.05 eV on a centre and 1 point on a share nine times in ten, but another choice of orbitals often changes a share by 10 to 60% of itself, and typically moves a centre by 0.1 eV, or by 0.3 for an early metal's d and 0.7 for a metal's p."}, "notes": ["Our DFT code projects the states on free atoms' orbitals, made orthogonal by Löwdin's method, and our own script averages over energy, so counts and shares are approximate.", "A shell's centre is the mean energy of the middle 80% of its filled states, over all its element's atoms, and its marks are the means around their 10% and 90% points. Its count includes its share of the bonds, so a formally empty shell has one too.", "Energies are from the Fermi level, and states are counted down to −12 eV, or −17 for Nb 4d. A shell may have gaps between its marks, so its centre is a mean and needn't be a level. Weight in a distant band can pull a mark far out, and the centre too.", "Densities of states are of both spins, and are converged to about 5%, except beside narrow peaks and in dips. Those at the Fermi level are averaged over about 0.1 eV, so beside a steep edge they take in its tail.", "The rest of the states lies in shells that aren't named, such as most elements' outer s, or in no orbital, as between the atoms. Most metals' empty p shells aren't projected on, so their neighbours' counts and shares take in part of that weight."], "structure": {"cell": {"a": 3.153, "c": 9.445}, "sites": [["Mg", "1a", 0, 0, 0], ["Nb", "2g", 0, 0, 0.3259], ["Ru", "1d", 0.5, 0.5, 0.5], ["Ru", "2h", 0.5, 0.5, 0.1794]], "relaxed_in": "r²SCAN", "starting_structure": "a calculated one from the Open Quantum Materials Database"}, "values": {"filled_shells": {"Nb 4d": {"electrons_per_atom": 4.0, "centre_eV": -3.59, "lower_mark_eV": -5.2, "upper_mark_eV": -1.4}, "Ru 4d": {"electrons_per_atom": 7.4, "centre_eV": -3.03, "lower_mark_eV": -4.9, "upper_mark_eV": -1.4}}, "states_at_the_fermi_level_per_eV_per_atom": 0.26, "mean_states_per_eV_per_atom_in_ranges_from_the_fermi_level": {"−1.5 to 0 eV": 0.49, "−0.3 to 0 eV": 0.19, "0 to 0.3 eV": 0.68, "0 to 1.5 eV": 1.1}, "shares_at_the_fermi_level_percent": {"Ru 4d": 48, "Nb 4d": 39, "the rest": 12}, "states_at_the_fermi_level_per_eV_per_atom_of_its_element": {"Nb 4d": 0.31, "Ru 4d": 0.25}}, "ground_state": {"method": "r²SCAN", "program": "our DFT code", "energy_above_hull_meV_per_atom": 0, "magnetic_order": "none"}, "notes_on_the_results": {"notes": ["Within 1.5 eV of the Fermi level the density of states, per eV and atom and averaged over about 0.1 eV, is highest (1.40) at +1.20 eV. Within 1.5 eV of the Fermi level it is lowest (0.18) at −0.15 eV."]}, "run_times": {"this_property": ["Our DFT code, r²SCAN single point with density of states (6 atoms, 484 k-points, 3,087-point k-mesh for the density of states): 26 s on 4 vCPUs (AMD EPYC)."]}}